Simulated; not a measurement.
{"formula": "Pd", "space_group": "Fm-3m", "property": "relaxed structure and ground state", "method": {"name": "revPBE", "program": "dft", "in_general": "The crystal is relaxed with density functional theory in a plane-wave PAW code, using revPBE, a GGA functional, with spin. DFT starts from a learned potential's guess (PET-MAD or PET-OMat) where that lies near the starting structure, and from the starting structure too where the guess goes far. A few collinear magnetic orders are tried wherever a moment survives, and the relaxation keeps the starting symmetry unless such an order lowers it. All this is at 0 K, for perfectly ordered crystals, without zero-point energy, spin–orbit coupling, a Hubbard U or long-range dispersion forces."}, "caution": "Some of these results are doubtful; see the notes after them.", "values": {"volume_Å3_per_atom": 15.65, "density_g_per_cm3": 11.29, "formation_energy_eV_per_atom": 0.0, "band_gap_eV": 0.0, "magnetic_order": "ferromagnetic", "net_spin_moment_μB_per_formula_unit": 0.27, "largest_atomic_spin_moment_μB": 0.28}, "structure": {"cell": {"a": 3.971}, "sites": [["Pd", "4a", 0, 0, 0]], "relaxed_in": "revPBE", "starting_structure": "a measured one from the Crystallography Open Database", "before_relaxation": {"space_group": "Fm-3m", "cell": {"a": 3.893}, "sites": [["Pd", "4a", 0, 0, 0]]}}, "measured": ["Measured at an unlisted temperature: a = 3.890 Å (Wyckoff, Crystal Structures, volume 1, 1963; COD 9008478). The relaxed volume is 6.4% larger.", "The calculation began from the structure of COD 9009820 (Ellner, Journal of the Less Common Metals, 1981, doi:10.1016/0022-5088(81)90140-5)."], "notes_on_the_results": {"notes": ["Relaxed Pd: space group Fm-3m, 1 atom in the primitive cell, 15.65 Å³ per atom, 11.29 g/cm³", "Neighbours: Pd has 12 Pd at 2.81 Å [cuboctahedron].", "Formation energy: 0.000 eV per atom, from fcc Pd (space group Fm-3m, ferromagnetic in revPBE, unlike the real metal).", "Magnetism: undecided, since the lowest states are too close to rank with confidence. The results here are for one of them, which is ferromagnetic, with a net moment of 0.27 μB per formula unit (μ₀M = 0.204 T). The moments within atomic spheres, whose radii are about 0.4 of each atom's shortest bond and so grow with it, are Pd 0.28 μB. DFT often gives a metal weak moments that the real one lacks, so these may not be real.", "This is the lowest state found from four collinear starts. On the structure relaxed from parallel spins, rougher runs with fewer k-points give the states these energies in meV per Pd: parallel, 0; no moments, +0.9. With each relaxed and with the full k-points, the best other state lies 1.7 meV per Pd higher.", "Band gap (revPBE): none, so it is a metal. The density of states at the Fermi level, averaged over about 0.1 eV, is 2.26 per eV per atom. Its spin polarisation is 34%, in favour of the minority spin."]}, "run_times": {"this_calculation": ["revPBE single point, 11 runs: from 1 s (1 atom, 8×8×8 k-mesh, spin-polarised) to 9 s (2 atoms, 1,728 k-points, spin-polarised, light settings) on 4 vCPUs, summing to 31 s.", "revPBE relaxation, 5 runs (1 atom): from 3 s (18×18×18 k-mesh, 5 steps) to 12 s (24×24×24 k-mesh, spin-polarised, 2 steps) on 4 vCPUs (AMD EPYC), summing to 36 s.", "revPBE single point with band energies (1 atom, 24×24×24 k-mesh, bands at 376 k-points, spin-polarised): 5 s on 4 vCPUs (AMD EPYC).", "Together these used 4.8 vCPU-minutes."]}}